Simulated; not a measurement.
{"formula": "BaGeV2O8", "space_group": "C2/m", "property": "lattice thermal conductivity", "of": {"temperature_K": 300}, "method": {"name": "harmonic phonons by finite displacements in r²SCAN", "program": "Our DFT code for the forces and phonopy 4.13 for the interpolation, with our own scripts for the force constants and sums", "known_error": "In our tests of r²SCAN, 11 of 136 crystals with a measured structure had an imaginary mode, and in 7 crystals whose lowest mode was at 20i to 73i cm⁻¹, VASP's lay within 9 cm⁻¹ of it."}, "notes": ["Wavevectors q are in the reciprocal axes of the conventional cell.", "The remaining notes are on the crystal's structure and ground state.", "In our tests on thirteen oxides of pentavalent V, the gap in r²SCAN was from 13% narrower than the measured one to 30% wider, and more often wider."], "caution": "Some of these results are doubtful; see the notes after them.", "structure": {"cell": {"a": 8.5, "b": 5.482, "c": 7.571, "beta": 94.2}, "sites": [["Ba", "2a", 0, 0, 0], ["Ge", "2c", 0, 0, 0.5], ["V", "4i", 0.3715, 0, 0.7001], ["O", "4i", 0.2184, 0, 0.5456], ["O", "4i", 0.3163, 0, 0.9055], ["O", "8j", 0.0156, 0.2366, 0.3216]], "relaxed_in": "r²SCAN", "starting_structure": "a calculated one, made by putting other elements into a structure from the Materials Project or the Crystallography Open Database and relaxing it with the learned potential PET-OMat"}, "values": {"conductivity_W_per_m_K": null}, "ground_state": {"method": "r²SCAN", "program": "our DFT code", "energy_above_hull_meV_per_atom": 0, "magnetic_order": "none"}, "notes_on_the_results": {"notes": ["No conductivity was calculated, since the Boltzmann equation needs every phonon to be real.", "There are imaginary modes at 1 of the 6 wavevectors that were calculated. The lowest calculated mode is 30i cm⁻¹ at q = (1, 0, 1/2). It has 71% of its kinetic energy on Ba and 26% on O, and moves the atoms mostly along b. Ba moves furthest. So the crystal would distort at 0 K, unless zero-point motion prevents it. Heat can make such a structure stable, which harmonic phonons can't show."]}, "run_times": {"this_property": ["Our DFT code, r²SCAN single point, 27 runs (12 atoms, 128 k-points): 15 to 24 s each on 4 vCPUs (AMD EPYC), summing to 10 min.", "Our DFT code, r²SCAN single point, 74 runs (24 atoms, 64 k-points): 12 to 20 s each on 16 vCPUs (AMD EPYC), summing to 19 min.", "Our DFT code, r²SCAN DFPT permittivity and Born charges with their ground state (12 atoms, 63 k-points, further k-points of its own for the field's response): 11 s on 16 vCPUs (AMD EPYC).", "phonopy, phonon spectrum and thermal properties from given force constants (12 atoms): 5 s on 4 vCPUs (AMD EPYC).", "phonopy, phonon density of states from given force constants (12 atoms): 3 s on 4 vCPUs (AMD EPYC).", "Together these used 5.7 vCPU-hours."]}}